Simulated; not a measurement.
{"formula": "Bi2O3", "space_group": "Pccn", "property": "point defect", "of": {"defect": "S on O's site", "site": ["O", "8e", 0.1256, 0.0575, 0.8343]}, "method": {"name": "HSE06 supercell at one k-point, with the atoms held where r²SCAN left them after a search in PBEsol, and corrected for its size", "program": "VASP 6.6.1, with our DFT code for the band gap and the permittivities, and pydefect 0.10.1 for the correction", "known_error": "This sort of defect wasn't checked systematically, but donors' levels deeper than 0.1 eV were 0.3 eV from measured ones on average, and anion vacancies' 0.5 eV."}, "notes": ["An electron that might trap itself beside it wasn't sought. Only the nearest neighbours are listed, so longer bonds may be left out.", "In such a compound of Bi, HSE06's gap may be too wide as well as too narrow, and the levels' depths err with it."], "caution": "Some of these results are doubtful; see the notes after them.", "values": {"host_band_gap_eV": 3.27, "stable_charges": [3, 2, 0, -2], "transition_levels": [{"charges": "+3/+2", "above_valence_band_eV": 0.61, "below_conduction_band_eV": 2.66}, {"charges": "+2/0", "above_valence_band_eV": 1.4, "below_conduction_band_eV": 1.88}, {"charges": "0/-2", "above_valence_band_eV": 3.27, "below_conduction_band_eV": 0.0}]}, "structure": {"cell": {"a": 5.118, "b": 12.689, "c": 5.602}, "sites": [["Bi", "8e", 0.0418, 0.1261, 0.1823], ["O", "4c", 0.25, 0.25, 0.4902], ["O", "8e", 0.1256, 0.0575, 0.8343]], "relaxed_in": "r²SCAN", "starting_structure": "a measured one from the Crystallography Open Database"}, "ground_state": {"method": "r²SCAN", "program": "our DFT code", "energy_above_hull_meV_per_atom": 0, "magnetic_order": "none"}, "notes_on_the_results": {"notes": ["Charges from +4 to −2 were calculated, in a supercell of 80 atoms whose images lie 11.2 Å apart. There, at one mean-value k-point, away from Γ, VASP relaxed 24 defect structures with PBEsol, and then, with r²SCAN, the best at each charge that the defect held. A relaxation stops, often at its first step in the second functional, once it is predicted to gain under 4 meV more in the first or 8 meV in the second, and that gain is counted. One that runs out of steps may have up to 50 meV left. The size correction (after Kumagai and Oba) uses a static permittivity of 15 to 63 by axis. Of two sites it is on the one that is lowest at a charge of 0, by 0.96 eV in PBEsol. Its other charges were started only there, and on another site its levels may differ.", "VASP then ran HSE06 on eight of the defect's structures and on the perfect cell, with the atoms held. Those are the states that were stable in r²SCAN or might become so, and the hybrid hasn't tested any other charge. The valence-band top is the perfect cell's highest level, moved by r²SCAN's step from its k-point to the true top, and the gap of 3.3 eV is HSE06's by our DFT code. These values leave out spin–orbit coupling, which narrows the ground state's gap by 0.09 eV.", "As the Fermi level rises through the gap, the defect's charge goes from +3 to +2, then 0, then −2. (+3/+2) lies 0.61 eV above the valence-band top and 2.66 eV below the conduction-band bottom. (+2/0) lies 1.40 eV above the valence-band top and 1.88 eV below the conduction-band bottom. It takes more than one electron at once (negative U), and there the charge +1 lies 0.90 eV higher. (0/−2) lies 3.27 eV above the valence-band top and 0.00 eV below the conduction-band bottom. It takes more than one electron at once (negative U), and there the charge −1 lies 0.13 eV higher.", "Counting from the valence-band top, the study from r²SCAN's energies, in the same gap, has (+3/+2) at 0.70 eV; (+2/0) at 1.26 eV; (0/−2) at 3.18 eV.", "At a charge of 0, it has 3 Bi at 2.50 to 2.82 Å and 2 O at 2.90 to 3.01 Å, where O had 3 Bi at 2.09 to 2.48 Å and 2 O at 2.67 to 3.09 Å, and lies 0.6 Å off the site. At a charge of −2, it has 3 Bi at 2.58 to 2.94 Å and 2 O at 2.98 to 3.09 Å, where O had 3 Bi at 2.09 to 2.48 Å and 2 O at 2.68 Å, and lies 0.5 Å off the site, and one Bi atom has moved 0.8 Å away from the defect's site. At a charge of +2, it has 1 O at 1.66 Å, where O had 3 Bi at 2.09 to 2.48 Å (of which 3 Bi are now 2.55 to 3.20 Å away), and lies 0.6 Å off the site, and one O atom has moved 1.5 Å towards the defect's site. At a charge of +3, with one unpaired electron and 70% of the atoms' spin on one S and one O, it has 1 O at 1.59 Å, where O had 3 Bi at 2.09 to 2.48 Å (of which 3 Bi are now 2.61 to 3.35 Å away), and lies 0.8 Å off the site, and one O atom has moved 1.5 Å off its site.", "At a charge of +3, HSE06 leaves a force of 1.2 eV/Å, net of any in the perfect cell, on an atom, so that state might gain up to some tenths of an eV by relaxing.", "That near the conduction-band bottom, and at so high a charge, (0/−2) may not lie in the gap at all, given the error of the correction for the cell's size.", "Another form of this crystal is 3 meV per atom lower, so this one may be unstable to a distortion that this supercell can't hold.", "The remaining notes are on the crystal's structure and ground state.", "Without spin–orbit coupling, a wide gap in r²SCAN of an oxide of Bi is typically within about 10% of the measured edge of absorption."]}, "run_times": {"this_property": ["Our DFT code, r²SCAN single point (20 atoms, 24 k-points): 14 s on 4 vCPUs (AMD EPYC).", "Our DFT code, HSE06 single point (20 atoms, 24 k-points): 51 s on 16 vCPUs (AMD EPYC).", "Our DFT code, r²SCAN single point with band energies (20 atoms, 64 k-points, bands at 4 k-points): 18 s on 4 vCPUs (AMD EPYC).", "Our DFT code, r²SCAN DFPT Γ-point phonons, permittivity and Born charges with their ground state (20 atoms, 48 k-points, further k-points of its own for the field's response): 1.7 min on 16 vCPUs (AMD EPYC).", "Our DFT code, r²SCAN DFPT Γ-point phonons with their ground state (20 atoms, 168 k-points): 2.4 min on 16 vCPUs (AMD EPYC).", "pydefect, finite-size charge corrections, 40 runs: 2 to 9 s each on 4 vCPUs, summing to 1.9 min.", "Its runs, timed or not, include those on the perfect crystal, and the semilocal search for the defect's structures."]}}